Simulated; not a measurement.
{"material": "AlN with In on 25% of the cation sites, with the dopants in quasi-random arrangement 2, stress-free", "wanted": "its permittivity, stiffness and piezoelectric constants", "series": ["AlN with 12 In on cation sites, in a cell of 48 formula units, stress-free: the dopants' arrangement changes", "AlN with 12 X on cation sites, in a cell of 48 formula units, with the dopants in quasi-random arrangement 2, stress-free: the element X changes", "AlN with n In on cation sites, in a cell of 48 formula units, with the dopants in quasi-random arrangement 2, stress-free: the number n changes"], "method": "Plane-wave PAW DFT in our DFT code, at 0 K, in a neutral periodic cell of 48 formula units, Al36In12N48, with a smooth cutoff centred at 570 eV (510 in HSE06). Structures were searched with the learned potential PET-MAD, and relaxed on the forces of r²SCAN+rVV10. The cations are in one fixed quasi-random arrangement. The cell's a and c are relaxed, and it keeps its hexagonal shape. Values in r²SCAN, PBEsol, LDA and HSE06 are each relaxed again in that functional, on its own lattice. Gaps are between the last filled and the first empty level on four k-points that include Γ, after a search for lower electronic states. Optical permittivities and Born charges are by perturbation theory, on k-points that our DFT code refines. The ions' harmonic response, the stiffness and the Berry phases are by finite differences on the k-point (¼, ¼, ¼), and in HSE06 on those four points.", "definitions": "Permittivities are relative and at fixed strain, stiffnesses are at fixed field, and piezoelectric constants are the proper ones. All are those of one domain, with no part from moving walls, hopping defects or a change of phase. Axis 3 is c, from a cation to the anion that it bonds along c, and the tensors are averaged about it. d33f = e33/C33 and e31f = e31 − e33·C13/C33 are a clamped film's, kt² = e33²/(e33² + ε₀·ε33·C33), and the sound speed is the longitudinal one at open circuit. The effective polar frequency is that at which one vibration with all the Born charges' strength would give the ions' part of the permittivity. The shifts are means along axis 3, for a field or a strain along it, and linearity is tested only there. Coordinations are Hoppe's effective ones.", "known_errors": ["Mean errors of r²SCAN+rVV10 against measurements at room temperature, with marks that were set beforehand: undoped wurtzites' stiffness, 5% on 15 values (mark 10%); undoped wurtzites' piezoelectric constants, 17% on 6 values (mark 20%); undoped wurtzites' static permittivity, 8% on 5 values (mark 15%); AlScN's stiffness, 5% on 14 values (mark 10%) and 8% on 6 changes with doping (mark 50%); AlScN's piezoelectric constants e, 10% on 11 values (mark 20%) and 22% on 2 changes with doping (mark 50%); AlScN's piezoelectric constants d, 13% on 7 values (mark 30%); d33 in wurtzite alloys other than AlScN, 57% on 4 values (mark 30%), which misses; their gain in d33, 37% on 6 changes with doping (mark 50%); AlN alloys' coupling, 36% on 7 values (mark 30%) and 65% on 2 changes with doping (mark 50%), which misses; AlN alloys' sound speed, 6% on 5 values (mark 7%) and 20% on 3 changes with doping (mark 50%); AlN alloys' static permittivity, 19% on 8 values (mark 20%); wurtzites' optical permittivity, 12% on 11 values (mark 10%) and 37% on 5 changes with doping (mark 50%), which misses.", "For AlN and its alloys alone, the sizes were off by these amounts: static permittivity −35 to +15% (9 values); constants e −13 to +24% (14 values); constants d −22 to +28% (9 values); coupling −4 to +94% (7 values); stiffness −16 to +14% (19 values); optical permittivity −6 to −3% (3 values).", "Most alloys' measured values are films' or resonators', and laboratories differ by up to about half, so that error may not all be the method's. Strained films, GaN's piezoelectric constants and hosts other than AlN, GaN and ZnO weren't checked against measurements.", "Against denser k-meshes, in three alloys, the semilocal permittivities, stiffnesses and e33 moved by 0.2% at most, and the shears' e by under 2%.", "In 8 polar cells VASP, along our DFT code's patterns of shifts, differed on average by 12.6% in the ions' part of ε33, 1.2% in e33 and 0.3% in C33.", "In 12 nitride alloys, the standard deviation between two or three quasi-random arrangements was 0 to 8% in e33, 1 to 12% in d33f and 0 to 5% in ε33."], "phases": {"wurtzite": {"static_permittivity_33": {"r²SCAN+rVV10": 10.1, "r²SCAN": 10.15, "PBEsol": 10.78, "LDA": 10.43, "HSE06": 9.96}, "static_permittivity_11": {"r²SCAN+rVV10": 8.75, "r²SCAN": 8.78, "PBEsol": 9.32, "LDA": 9.05, "HSE06": 8.61}, "optical_permittivity_33": {"r²SCAN+rVV10": 4.99, "r²SCAN": 4.98, "PBEsol": 5.47, "LDA": 5.32, "HSE06": 4.81}, "optical_permittivity_11": {"r²SCAN+rVV10": 4.79, "r²SCAN": 4.78, "PBEsol": 5.22, "LDA": 5.09, "HSE06": 4.63}, "e33_C_per_m2": {"r²SCAN+rVV10": 1.35, "r²SCAN": 1.3, "PBEsol": 1.36, "LDA": 1.41, "HSE06": 1.33}, "e31_C_per_m2": {"r²SCAN+rVV10": -0.59, "r²SCAN": -0.57, "PBEsol": -0.61, "LDA": -0.63, "HSE06": -0.58}, "e15_C_per_m2": {"r²SCAN+rVV10": -0.37, "r²SCAN": -0.35, "PBEsol": -0.38, "LDA": -0.41, "HSE06": -0.36}, "d33_pm_per_V": {"r²SCAN+rVV10": 5.4, "r²SCAN": 5.2, "PBEsol": 5.9, "LDA": 5.8, "HSE06": 5.3}, "d31_pm_per_V": {"r²SCAN+rVV10": -2.4, "r²SCAN": -2.3, "PBEsol": -2.7, "LDA": -2.7, "HSE06": -2.4}, "d15_pm_per_V": {"r²SCAN+rVV10": -3.9, "r²SCAN": -3.6, "PBEsol": -4.4, "LDA": -4.4, "HSE06": -3.7}, "d33f_pm_per_V": {"r²SCAN+rVV10": 3.91, "r²SCAN": 3.78, "PBEsol": 4.18, "LDA": 4.12, "HSE06": 3.85}, "e31f_C_per_m2": {"r²SCAN+rVV10": -1.01, "r²SCAN": -0.96, "PBEsol": -1.04, "LDA": -1.08, "HSE06": -0.99}, "thickness_coupling_kt2_percent": {"r²SCAN+rVV10": 5.6, "r²SCAN": 5.2, "PBEsol": 5.6, "LDA": 5.9, "HSE06": 5.5}, "C33_GPa": {"r²SCAN+rVV10": 345, "r²SCAN": 343, "PBEsol": 325, "LDA": 342, "HSE06": 346}, "C11_GPa": {"r²SCAN+rVV10": 346, "r²SCAN": 344, "PBEsol": 323, "LDA": 340, "HSE06": 348}, "C12_GPa": {"r²SCAN+rVV10": 133, "r²SCAN": 130, "PBEsol": 127, "LDA": 135, "HSE06": 132}, "C13_GPa": {"r²SCAN+rVV10": 106, "r²SCAN": 103, "PBEsol": 103, "LDA": 109, "HSE06": 106}, "C44_GPa": {"r²SCAN+rVV10": 96, "r²SCAN": 97, "PBEsol": 88, "LDA": 92, "HSE06": 98}, "sound_speed_along_c_km_per_s": {"r²SCAN+rVV10": 8.97, "r²SCAN": 8.95, "PBEsol": 8.73, "LDA": 8.86, "HSE06": 8.97}, "gap_eV": {"r²SCAN+rVV10": 2.93, "r²SCAN": 2.93, "PBEsol": 2.4, "LDA": 2.59, "HSE06": 3.72}, "lattice_constants_A": {"r²SCAN+rVV10": [3.209, 5.16], "r²SCAN": [3.214, 5.168], "PBEsol": [3.214, 5.171], "LDA": [3.188, 5.132], "HSE06": [3.209, 5.156]}, "what_explains_them_in_r²SCAN+rVV10": {"c_over_a": 1.608, "mean_u": 0.3806, "least_and_most_buckling_of_a_column_A": [0.43, 0.71], "volume_per_cation_site_A3": 23.0, "density_g_per_cm3": 4.545, "by_element": {"Al": {"coordination": 4.0, "bond_A": 1.904, "bader_charge_e": 2.49, "born_charge_11_33_e": [2.57, 2.69], "shift_against_N_pm_per_MV_per_cm": 0.21, "shift_against_N_pm_per_percent_of_strain": 0.77}, "In": {"coordination": 4.0, "bond_A": 2.122, "bader_charge_e": 1.55, "born_charge_11_33_e": [2.67, 2.9], "shift_against_N_pm_per_MV_per_cm": 0.3, "shift_against_N_pm_per_percent_of_strain": 1.61}, "N": {"coordination": 3.7, "bond_A": 1.934, "bader_charge_e": -2.26, "born_charge_11_33_e": [-2.6, -2.74]}}, "largest_shear_stress_that_the_held_shape_leaves_GPa": 0.8, "effective_polar_frequency_11_33_per_cm": [608, 564], "ions'_part_of_the_permittivity_33": {"linear": 5.11, "between fields of ±1 MV/cm": 5.11}, "with_the_ions_clamped": {"e33_C_per_m2": -0.56, "C33_GPa": 435}, "ions'_part_of_e33_C_per_m2": {"linear": 1.91, "between strains of ±0.5%": 1.91}}}}, "changes": {"from": "AlN with In on 25% of the cation sites, stress-free", "the wurtzite phase's static permittivity along c": {"r²SCAN+rVV10": -0.05, "r²SCAN": -0.05, "PBEsol": -0.04, "LDA": -0.04, "HSE06": -0.04, "methods_agree_on_the_sign": "too close to tell"}, "the wurtzite phase's e33, in C/m²": {"r²SCAN+rVV10": -0.01, "r²SCAN": 0.0, "PBEsol": -0.01, "LDA": -0.01, "HSE06": -0.01, "methods_agree_on_the_sign": "too close to tell"}, "the wurtzite phase's d33 with its plane clamped, in pm/V": {"r²SCAN+rVV10": -0.01, "r²SCAN": -0.01, "PBEsol": -0.02, "LDA": -0.02, "HSE06": -0.02, "methods_agree_on_the_sign": "too close to tell"}, "the wurtzite phase's thickness coupling kt², in %": {"r²SCAN+rVV10": 0.0, "r²SCAN": 0.0, "PBEsol": 0.0, "LDA": -0.1, "HSE06": 0.0, "methods_agree_on_the_sign": "too close to tell"}, "the wurtzite phase's C33, in GPa": {"r²SCAN+rVV10": -1, "r²SCAN": -1, "PBEsol": 0, "LDA": -1, "HSE06": -1, "methods_agree_on_the_sign": "too close to tell"}}, "r²SCAN+rVV10_structure_of_the_wurtzite_phase": {"cell_A": [[9.626, 0.0, 0.0], [0.0, 11.115, 0.0], [0.0, 0.0, 10.319]], "fractional_positions": {"Al": "0.9974 0.0024 0.9951; 0.1588 0.2492 0.9987; 0.0051 0.1688 0.2485; 0.1627 0.4158 0.2587; 0.9978 0.0005 0.5040; 0.1618 0.2536 0.4995; 0.0052 0.1675 0.7484; 0.1608 0.4145 0.7411; 0.1569 0.7551 0.9987; 0.0028 0.6634 0.2544; 0.1631 0.9157 0.2517; 0.9972 0.5006 0.4986; 0.1578 0.7476 0.4998; 0.0045 0.6695 0.7455; 0.1580 0.9159 0.7496; 0.3292 0.1694 0.2556; 0.4979 0.2548 0.5016; 0.3210 0.1739 0.7474; 0.4972 0.4184 0.7399; 0.3226 0.6693 0.2558; 0.5026 0.9203 0.2549; 0.3251 0.4992 0.5050; 0.3206 0.6659 0.7463; 0.6760 0.0002 0.0066; 0.8391 0.2462 0.0031; 0.6688 0.1662 0.2555; 0.8374 0.4134 0.2541; 0.6759 0.0030 0.4996; 0.8405 0.2497 0.4957; 0.8388 0.4120 0.7452; 0.6758 0.4953 0.9984; 0.8404 0.7515 0.0002; 0.6782 0.6605 0.2512; 0.6751 0.4929 0.5008; 0.8416 0.7497 0.5007; 0.8413 0.9166 0.7497", "In": "0.9934 0.5013 0.0006; 0.3244 0.0020 0.0058; 0.5038 0.2504 0.9984; 0.4992 0.4205 0.2564; 0.3267 0.0048 0.4952; 0.3261 0.4999 0.9937; 0.5020 0.7443 0.0083; 0.5024 0.7427 0.4889; 0.4983 0.9184 0.7497; 0.6730 0.1713 0.7453; 0.8402 0.9165 0.2494; 0.6753 0.6591 0.7485", "N": "0.0183 0.0107 0.1793; 0.1676 0.2541 0.1883; 0.0028 0.1636 0.4357; 0.1616 0.4165 0.4447; 0.0005 0.0035 0.6905; 0.1619 0.2520 0.6831; 0.9993 0.1653 0.9374; 0.1578 0.4004 0.9226; 0.0007 0.4978 0.2085; 0.1628 0.7525 0.1874; 0.9992 0.6644 0.4396; 0.1459 0.9073 0.4349; 0.9982 0.5040 0.6879; 0.1642 0.7531 0.6843; 0.9995 0.6797 0.9300; 0.1471 0.9115 0.9332; 0.3308 0.9997 0.2160; 0.4994 0.2362 0.2043; 0.3298 0.1887 0.4367; 0.4991 0.4228 0.4621; 0.3121 0.0101 0.7023; 0.4822 0.2544 0.6864; 0.3160 0.1775 0.9296; 0.5157 0.4294 0.9247; 0.3137 0.5087 0.2002; 0.5013 0.7463 0.2191; 0.3108 0.6584 0.4377; 0.5178 0.9271 0.4358; 0.3260 0.5005 0.6912; 0.4847 0.7368 0.6946; 0.3126 0.6799 0.9287; 0.5159 0.9257 0.9534; 0.6572 0.0069 0.1896; 0.8364 0.2490 0.1926; 0.6695 0.1706 0.4446; 0.8363 0.4122 0.4383; 0.6849 0.9919 0.6796; 0.8565 0.2560 0.6785; 0.6870 0.1574 0.9502; 0.8210 0.4019 0.9306; 0.6842 0.5007 0.1840; 0.8403 0.7352 0.1845; 0.6912 0.6537 0.4369; 0.8365 0.9159 0.4540; 0.6719 0.4786 0.6816; 0.8515 0.7573 0.6838; 0.6887 0.6573 0.9532; 0.8342 0.9155 0.9419"}}, "run_times": ["one phase's search with PET-MAD, and its r²SCAN+rVV10 relaxations in our DFT code, 2 runs (96 atoms): 163 to 193 s each on 8 vCPUs (AMD EPYC).", "r²SCAN+rVV10 relaxations and responses to fields and strains, for 1 phase, in our DFT code (96 atoms): 61 s on one H200.", "the phases relaxed again in r²SCAN, in our DFT code, with steps from PET-MAD (96 atoms): 69 s on 8 vCPUs (AMD EPYC).", "r²SCAN relaxations and responses to fields and strains, for 1 phase, in our DFT code (96 atoms): 31 s on one H200.", "the phases relaxed again in PBEsol, in our DFT code, with steps from PET-MAD (96 atoms): 53 s on 8 vCPUs (AMD EPYC).", "PBEsol relaxations and responses to fields and strains, for 1 phase, in our DFT code (96 atoms): 31 s on one H200.", "the phases relaxed again in LDA, in our DFT code, with steps from PET-MAD (96 atoms): 52 s on 8 vCPUs (AMD EPYC).", "LDA relaxations and responses to fields and strains, for 1 phase, in our DFT code (96 atoms): 25 s on one H200.", "HSE06 relaxations and responses to fields and strains, for 1 phase, in our DFT code (96 atoms): 119 s on one H200."]}